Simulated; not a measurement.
{"film": "amorphous In–Ga–Zn oxide (In:Ga:Zn = 3:1:1)", "defect": "one added O", "series": "Added O atoms in amorphous In–Ga–Zn oxide (In:Ga:Zn = 3:1:1), from site to site", "method": "Plane-wave PAW DFT in our DFT code, at the one k-point (¼, ¼, ¼) and at the film's own fixed lattice. r²SCAN found the structures, with the middle of a smooth cutoff at 330 eV in the searches and then at 540 eV. HSE06, DD-PBE0 and HISS are single points at those structures, at 510 eV. DD-PBE0 has 1/ε∞ = 0.26 of exact exchange, by the film's calculated ε∞, and HISS is a double range-separated hybrid. An even number of electrons was relaxed without spin, and then tested for a lower magnetic state in r²SCAN, but in the hybrids only at a peroxide's saddles with a narrow gap. \"HSE06, relaxed\" is no single point, but has each structure converged again in HSE06. At each charge DFT relaxed starting structures about the site. Where a first round of those gave a form of the wanted sort, with an even number of electrons, a learned potential proposed more. The lowest form of that sort was taken, which needn't be the lowest in the cell. Where hops were searched, it then settled, step by step, into any lower minimum that it reaches with its charge kept, either over less than 0.2 eV or, if that minimum is no hop away, by a way no higher than its lowest hop. The film wasn't annealed about it. At −2 the added O is an oxide ion like the rest, and is taken to be the one that is left over when all O are matched to the perfect film's sites by the least movement. At 0 two O are bonded, as a peroxide. The first starts lay within about 3.5 Å of the chosen O, and were followed wherever they relaxed to. The charge −1, which has one hole within 4.2 Å of the added O, was searched from their forms. A single hole counts as trapped if two atoms have at least 0.45 of its spin in r²SCAN, by Hirshfeld's moments. r²SCAN tends to spread a hole, and to distort the film too little about it. It may find none where a hybrid would, and the hybrids' single points may bind one too weakly. That, or a missed form, would make the correlation energy U too low. So a hole was also relaxed in HSE06 directly, with the metals pushed back from one O near the defect, and the spin set there. It began from r²SCAN's lowest minimum, or from the form with no hole, and r²SCAN's starts may include its result. In \"HSE06, relaxed\", levels and comparisons between sites take the lower of the two forms, unless that hole went over 4.2 Å away. Where it's over 0.1 eV the lower, those comparisons leave out the other methods' values that involve this charge, as a film's means always do. They leave out those values in every method where HSE06's hole didn't stay at the defect, and r²SCAN's lies over 0.2 eV above one that spread or went elsewhere. A formation energy has the Fermi level at the same method's conduction edge, counts O from ½O₂ at rest, and has Kumagai and Oba's correction for a charge's images. A level (q/q′) is the Fermi level at which those charges' lowest forms tie. Unless they say otherwise, levels are counted from the same method's conduction edge in the perfect cell, with its atoms at rest, so a positive one is in the band. The valence edge is that cell's highest filled level, and a level under it means that the holes would rather be in the band. Two charges' forms may lie at different places, and what is calculated from both then includes the energy of that move. The edges are from a 2×2×2 mesh through Γ. Electrons that spread over more than a quarter of the atoms are the band's, and give no value. Atoms' charges and spins, lengths and harmonic wavenumbers are r²SCAN's, the last with all but the defect's own atoms held. A free energy adds the ideal gases, those atoms' modes and an O₂'s spin states, less the chosen O's three modes for each O of the film that those atoms include or replace, and no other change in the film's vibrations or edges. To see whether the glass itself had relaxed, each of r²SCAN's forms was undone and relaxed, which can miss a gain. A form one hop away wasn't, and may include one. It's the end of a hop that was recorded, and others may end lower. In, Ga and Zn count as bonded to O, F or N within 2.65, 2.35 and 2.5 Å, and to Cl within 0.35 more. Two anions are bonded within 2.1 Å, or 2.3 with Cl. A metal's count of O leaves out an added O₂. Its bond to O is broken or made if it passes that length by 0.15 Å on both sides. Coordinates are in Å from the middle of the defect's anions, or from the O that has most of a lone hole, as are a form's distances to the chosen site and to other forms. The film's change leaves out any atom that is added or taken out, with its bonds.", "film's_making": "The film is modelled by 8 cubic, periodic and stoichiometric cells of 168 atoms, with no surface and no hydrogen of their own. A learned potential cooled each from a melt, at 10 K/ps from 1,900 to 700 K, at no pressure. r²SCAN relaxed the cells to zero pressure, though a cube keeps a shear stress of about 1 GPa, and aged them: it put a vacancy (neutral, and +2) or a proton at each O, or a hydride beside each metal atom, relaxed, undid that and relaxed again, and kept any form that was over 0.04 eV lower with no O–O or metal–metal bond. A wider search can still find lower ones. A sputtered or ALD film isn't made so, and its structure may differ.", "known_errors": "At 30 sites of ten such defects in three compositions, r²SCAN's search was repeated with up to twice the starts and other random shakes. Of their 55 forms, 51 kept their energy within 0.05 eV. The other four differed by 0.3 to 0.5 eV (20 to 35% of r²SCAN's mean gap), two each way, so a search can miss a lower form. In cells four times as large, relaxed again in r²SCAN at the lower cutoff and with no new search, 55 formation energies moved by 0.13 eV, and 39 levels by 0.12 (root mean squares; both about 9% of that gap). Those of charged added O, of two holes and of two trapped electrons moved by up to 0.5. At the same structures, 16 r²SCAN levels differed in VASP by 0.04 eV, and 47 formation energies by 0.08 (root mean squares; 3 and 6% of that gap). From each method's conduction edge, 27 two-electron levels of added O, and of N, F or Cl in an O's place, lay on average 0.60 eV higher in r²SCAN than in the RPA with G₀W₀'s edge, and 0.42 higher in HSE06 (20 and 14% of G₀W₀'s gap). DD-PBE0's and HISS's differed from the RPA's by 2 and 4% of it (root mean squares).", "lab_check": "No energy or level of this defect in an amorphous film was compared with a measurement, so those and their trends with composition are unchecked. We found no sound measured energy of a peroxide of In, Ga or Zn. In crystals, the enthalpies of making Li₂O₂, SrO₂ and BaO₂ from their metals' oxides and O₂ were compared with measured ones, at 298 K and with r²SCAN's harmonic modes. HSE06's were too high by 0.29 eV for each added O (a root mean square; 49% of their size), which misses our bar of 0.2 eV, DD-PBE0's by 49%, HISS's by 41% and r²SCAN's by 27%. HSE06's changes between metals were off by 17% of the measured changes, within our bar of 50%. HSE06's gap of amorphous InGaZnO₄ is 21% under measured ones, and DD-PBE0's and HISS's are 8 to 9% over.", "cell": {"atoms": "In42 Ga14 Zn14 O98", "side_Å": 12.91, "film's_density_g/cm³": 6.27}, "site": "cell 7, site 113, an O that was chosen at random, apart from its cell's others", "cell's_gap_eV": {"r²SCAN": 1.14, "HSE06": 2.19, "DD-PBE0": 2.97, "HISS": 3.07, "HSE06, relaxed": 2.24}, "calculated_static_permittivity_in_the_correction": 13.9, "charges": [{"charge": "0", "starting_structures": "48", "it_is": "a peroxide ion", "bonds": ["O–O at 1.457 Å"], "its_anions": [{"atom": "O", "its_metals_(and_how_many_O_each_has)": "Zn at 1.97 Å (4 O), Ga at 2.04 Å (5 O)", "Bader_charge_e": -0.68}, {"atom": "O", "its_metals_(and_how_many_O_each_has)": "In at 2.09 Å (6 O), In at 2.19 Å (5 O)", "Bader_charge_e": -0.7}], "from_the_chosen_site_Å": 2.59, "film's_change": {"furthest_move": "O by 0.70 Å", "move_over_0.5_Å": "1 O and 1 In", "bonds_broken": "3 In–O", "bonds_made": "1 In–O and 1 Ga–O"}, "atoms_within_3.5_Å_xyz": "O 0.10 -0.55 -0.46; O -0.10 0.55 0.46; Zn 0.01 0.29 -2.25; Ga 0.64 -2.13 0.72; In 1.35 2.03 0.73; In -1.26 0.18 2.28; O -0.32 -1.66 2.20; O -2.70 1.29 -0.16; O 2.83 1.14 -0.50; O 2.41 -1.66 1.02; O -0.05 1.94 2.62; O 0.17 -3.21 -0.81; O -1.11 2.01 -2.46", "its_own_atoms'_wavenumbers_cm⁻¹": [932, 539, 470, 320, 234, 207], "formation_energy_eV": {"r²SCAN": 0.57, "HSE06": 0.61, "DD-PBE0": 0.59, "HISS": 0.37, "HSE06, relaxed": 0.63}, "to_add_for_a_free_energy_eV": {"against": "0.2 bar of O₂"}}, {"charge": "−1", "starting_structures": "17, of which 6 spread the hole over many atoms and 5 trapped their charge on other atoms", "its_anions": [{"atom": "O", "its_metals_(and_how_many_O_each_has)": "Ga at 2.07 Å (5 O), Zn at 2.25 Å (5 O), In at 2.32 Å (7 O)", "Bader_charge_e": -0.95, "spin": 0.61}], "atoms_with_at_least_0.1_of_the_hole's_spin": [{"atom": "O", "its_metals_(and_how_many_O_each_has)": "Ga at 2.07 Å (5 O), Zn at 2.25 Å (5 O), In at 2.32 Å (7 O)", "Bader_charge_e": -0.95, "spin": 0.61, "is_the_defect's_own_atom": true}, {"atom": "O", "its_metals_(and_how_many_O_each_has)": "Ga at 1.92 Å (5 O), Zn at 2.00 Å (5 O), Zn at 2.01 Å (5 O), In at 2.42 Å (7 O)", "Bader_charge_e": -1.18, "spin": 0.24, "from_the_first_Å": 2.32, "is_the_defect's_own_atom": false}], "from_the_chosen_site_Å": 4.27, "film's_change": {"furthest_move": "O by 0.92 Å", "move_over_0.5_Å": "2 O, 1 Zn, 1 In and 1 Ga", "bonds_broken": "2 In–O, 1 Ga–O and 2 Zn–O", "bonds_made": "3 In–O and 2 Zn–O"}, "atoms_within_3.5_Å_xyz": "O 0.00 0.00 0.00; Ga -0.77 -0.25 1.91; Zn -1.50 1.63 -0.38; O -1.71 0.03 -1.56; In -0.56 -2.02 -1.00; O 2.50 0.00 -0.81; O -1.39 -1.95 1.13; In 1.66 1.92 -0.79; O -1.46 1.56 1.62; In 2.15 -1.19 1.18; O 0.95 -0.31 2.60; O 1.33 -2.63 -0.08; O 1.37 2.42 1.22; O -0.17 2.80 -1.33; O 0.29 -1.69 -2.98; Ga -0.92 0.09 -3.32", "formation_energy_eV": {"r²SCAN": 0.64, "HSE06": 0.92, "DD-PBE0": 0.56, "HISS": 0.39, "HSE06, relaxed": 0.88}, "of_which_the_images'_correction_in_r²SCAN_eV": 0.08, "the_hole_as_it_relaxed_in_HSE06_directly,_with_that_method's_lengths_and_spins": {"its_anions": [{"atom": "O", "its_metals_(and_how_many_O_each_has)": "Ga at 2.08 Å (5 O), Zn at 2.26 Å (5 O), In at 2.33 Å (7 O)", "spin": 0.69}], "atoms_with_at_least_0.1_of_the_hole's_spin": [{"atom": "O", "its_metals_(and_how_many_O_each_has)": "Ga at 2.08 Å (5 O), Zn at 2.26 Å (5 O), In at 2.33 Å (7 O)", "spin": 0.69, "is_the_defect's_own_atom": true}, {"atom": "O", "its_metals_(and_how_many_O_each_has)": "Ga at 1.92 Å (5 O), Zn at 2.00 Å (5 O), Zn at 2.00 Å (5 O), In at 2.40 Å (7 O)", "spin": 0.21, "from_the_first_Å": 2.29, "is_the_defect's_own_atom": false}], "from_the_chosen_site_Å": 4.26, "from_the_other_charges'_forms_Å": {"0": 2.6, "−2": 0.3}, "film's_change": {"furthest_move": "O by 0.92 Å", "move_over_0.5_Å": "2 O, 1 Zn, 1 In and 1 Ga", "bonds_broken": "2 In–O, 1 Ga–O and 2 Zn–O", "bonds_made": "3 In–O and 2 Zn–O"}, "formation_energy_eV": {"HSE06, relaxed": 0.88}}}, {"charge": "−2", "starting_structures": "39", "it_is": "an oxide ion", "its_anions": [{"atom": "O", "its_metals_(and_how_many_O_each_has)": "Ga at 1.96 Å (5 O), Zn at 2.23 Å (5 O), In at 2.23 Å (6 O), In at 2.23 Å (6 O)", "Bader_charge_e": -1.3}], "from_the_chosen_site_Å": 4.13, "film's_change": {"furthest_move": "O by 0.91 Å", "move_over_0.5_Å": "2 O, 1 Zn and 1 In", "bonds_broken": "3 In–O, 1 Ga–O and 2 Zn–O", "bonds_made": "3 In–O and 2 Zn–O"}, "atoms_within_3.5_Å_xyz": "O 0.00 0.00 0.00; Ga -0.85 -0.17 1.75; Zn -1.47 1.57 -0.59; In -0.72 -1.73 -1.21; In 1.84 -0.96 0.83; O -1.54 -1.89 0.94; O 2.41 0.16 -1.13; O -1.87 0.15 -1.90; O -1.58 1.65 1.42; O 0.83 -0.29 2.56; In 1.59 2.08 -0.99; O 1.15 -2.56 -0.35; O 1.24 2.51 1.03; O -0.27 2.86 -1.56", "its_own_atoms'_wavenumbers_cm⁻¹": [475, 424, 393], "formation_energy_eV": {"r²SCAN": -0.24, "HSE06": -0.31, "DD-PBE0": -1.01, "HISS": -1.32, "HSE06, relaxed": -0.39}, "of_which_the_images'_correction_in_r²SCAN_eV": 0.35, "to_add_for_a_free_energy_eV": {"against": "0.2 bar of O₂", "100 °C": 0.39}}], "between_the_charges'_forms_in_r²SCAN_Å": {"0 and −1": 2.6, "0 and −2": 2.6, "−1 and −2": 0.3}, "levels_from_the_conduction_edge_eV": {"(0/−2)": {"r²SCAN": -0.41, "HSE06": -0.46, "DD-PBE0": -0.8, "HISS": -0.84, "HSE06, relaxed": -0.51}, "(0/−1)": {"r²SCAN": 0.07, "HSE06": 0.31, "DD-PBE0": -0.02, "HISS": 0.02, "HSE06, relaxed": 0.25}, "(−1/−2)": {"r²SCAN": -0.88, "HSE06": -1.23, "DD-PBE0": -1.57, "HISS": -1.71, "HSE06, relaxed": -1.26}}, "those_levels_over_the_valence_edge_eV": {"(0/−2)": {"r²SCAN": 0.73, "HSE06": 1.73, "DD-PBE0": 2.17, "HISS": 2.23, "HSE06, relaxed": 1.73}, "(0/−1)": {"r²SCAN": 1.21, "HSE06": 2.5, "DD-PBE0": 2.95, "HISS": 3.1, "HSE06, relaxed": 2.49}, "(−1/−2)": {"r²SCAN": 0.26, "HSE06": 0.96, "DD-PBE0": 1.4, "HISS": 1.37, "HSE06, relaxed": 0.97}}, "correlation_energy_U,_the_second_electron's_level_less_the_first's_eV": {"r²SCAN": -0.96, "HSE06": -1.54, "DD-PBE0": -1.55, "HISS": -1.73, "HSE06, relaxed": -1.51}, "stablest_of_these_charges_at_the_conduction_edge,_before_any_hop": {"r²SCAN": "−2", "HSE06": "−2", "DD-PBE0": "−2", "HISS": "−2", "HSE06, relaxed": "−2"}, "those_methods_agree_on_it": true, "notes": ["At charge −2, this is the form into which it settled while its hops were searched, 0.21 eV under the first search's lowest in r²SCAN.", "At charge −1, the film doesn't go back once the defect is undone, but in r²SCAN stays 0.06 eV over where it began.", "At charge −2, the film doesn't go back once the defect is undone, but in r²SCAN stays 0.06 eV over where it began."], "note_on_the_runs": "A run of rough relaxations has up to four, with the time of all and the steps of the longest.", "run_times": ["rough r²SCAN relaxations of a search, in our DFT code, 46 runs (168 to 169 atoms): 81 to 1,648 s each on 4 vCPUs (AMD EPYC, Intel Xeon).", "relaxations with a learned potential, and not DFT, 2 runs (169 atoms): 7 s each on one shared H100.", "r²SCAN relaxation and single point, in our DFT code, 7 runs (168 to 169 atoms): 251 to 789 s each on 8 vCPUs (Intel Xeon).", "single points in HSE06, DD-PBE0, HISS, with the search for lower states, in our DFT code, 5 runs (169 atoms): 39 to 116 s each on one H100.", "HSE06 relaxation and single point, in our DFT code, 7 runs (169 atoms): 25 to 63 s each on one H100.", "r²SCAN force constants by finite differences, in our DFT code, 4 runs (168 to 169 atoms): 210 to 786 s each on 8 vCPUs (AMD EPYC, Intel Xeon).", "the molecule O₂ in each method, in our DFT code (2 atoms): 46 s on one H200.", "rough r²SCAN relaxations of a search, in our DFT code (168 atoms): 50 s on 8 vCPUs (AMD EPYC).", "r²SCAN relaxation and single point, in our DFT code (168 atoms): 13 s on one H200.", "single points in HSE06, DD-PBE0, HISS, with the search for lower states, in our DFT code (168 atoms): 40 s on one H200.", "HSE06 relaxation and single point, in our DFT code (168 atoms): 31 s on one H200.", "single points in r²SCAN, HSE06, DD-PBE0, HISS, with the search for lower states, in our DFT code (168 atoms): 127 s on one H200.", "single points in HSE06, with the search for lower states, in our DFT code (168 atoms): 43 s on one H200."]}